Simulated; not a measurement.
{"formula": "Pd6PtAg5", "space_group": "Immm", "property": "plasma frequency and Fermi velocity", "method": {"name": "r²SCAN", "program": "The DFT code and BoltzTraP2 26.3.1", "known_error": "In our tests on 28 metals, its plasma frequencies missed the measured ones by 13% in the median and were mostly too high, most of all in the magnets Fe and FeSn, at 1.7 and 2.6 times the measured."}, "notes": ["BoltzTraP2 interpolated the bands from 9837 irreducible k-points. The sums over the Fermi surface are at 300 K, without spin–orbit coupling. The plasma frequency is Drude's, unscreened. All electrons are taken to have one mean free path λ, which isn't calculated. Correlations that make electrons heavier are left out."], "values": {"plasma_frequency_eV": 4.18, "rms_fermi_velocity_1e5_m_per_s": 3.95, "resistivity_times_mean_free_path_1e-16_ohm_m2": 13.4, "lowest_plasma_frequency_eV": 3.76, "highest_plasma_frequency_eV": 4.53, "resistivity_times_mean_free_path_along_best_axis_1e-16_ohm_m2": 11.4, "resistivity_times_mean_free_path_along_worst_axis_1e-16_ohm_m2": 15.9}, "structure": {"cell": {"a": 3.97, "b": 7.98, "c": 11.992}, "sites": [["Pd", "4g", 0, 0.2416, 0], ["Pd", "8l", 0, 0.2529, 0.3343], ["Pt", "2b", 0, 0.5, 0.5], ["Ag", "2c", 0.5, 0.5, 0], ["Ag", "4i", 0, 0, 0.1688], ["Ag", "4j", 0.5, 0, 0.3358]], "relaxed_in": "r²SCAN", "starting_structure": "a calculated one from the Alexandria database"}, "ground_state": {"method": "r²SCAN", "program": "dft", "energy_above_hull_meV_per_atom": 28, "magnetic_order": "none"}, "notes_on_the_results": {"notes": ["The plasma frequency is 4.53 eV along a, 4.20 along c and 3.76 along b, with a root mean square of 4.18. On their own k-mesh, these sums have 0.68 states per eV and atom at the Fermi level.", "The resistivity times λ is 11.4 × 10⁻¹⁶ Ω m² along a, 13.7 along c and 15.9 along b, with a harmonic mean of 13.4."]}, "run_times": {"this_property": ["r²SCAN single point with band energies, 28 runs (12 atoms, 288 k-points): from 19 s (bands at 188 k-points) to 82 s (bands at 757 k-points) on 16 vCPUs, summing to 21 min.", "BoltzTraP2, band interpolation and Boltzmann transport, 4 runs (12 atoms, 9 bands): from 10 s (76 irreducible k-points) to 26 s (1,258 irreducible k-points) on 4 vCPUs (AMD EPYC), summing to 62 s.", "BoltzTraP2, band interpolation and Boltzmann transport, 2 runs (12 atoms, 9 bands): 63 s (3,449 irreducible k-points) and 6.8 min (9,837 irreducible k-points) on 32 vCPUs (AMD EPYC).", "Together these used 9.7 vCPU-hours."]}}